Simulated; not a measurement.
{"formula": "CH5ClNO3PZn", "space_group": "P2_1/c", "property": "band gap", "method": {"name": "HSE06, without phonons or spin–orbit coupling, but for the values that name the coupling", "program": "dft"}, "notes": ["HSE06's band edges were sought on its k-mesh, at points where the ground state's bands lie at or near their edges, and where its own levels pointed to a narrower gap. So a place that symmetry doesn't fix is usually taken from those bands, and is only rough.", "Coordinates of k are in the reciprocal axes of the conventional cell."], "structure": {"cell": {"a": 4.686, "b": 15.547, "c": 8.074, "beta": 107.23}, "sites": [["N", "4e", 0.2089, 0.1039, 0.1727], ["H", "4e", 0.0816, 0.527, 0.2366], ["H", "4e", 0.0421, 0.1326, 0.0767], ["H", "4e", 0.2762, 0.0408, 0.4115], ["H", "4e", 0.2856, 0.0518, 0.1195], ["H", "4e", 0.3854, 0.1471, 0.2116], ["Zn", "4e", 0.4166, 0.6807, 0.8296], ["C", "4e", 0.0955, 0.0738, 0.3163], ["P", "4e", 0.0487, 0.6629, 0.0864], ["O", "4e", 0.2078, 0.6202, 0.9689], ["O", "4e", 0.2097, 0.2212, 0.5068], ["O", "4e", 0.2688, 0.7077, 0.241], ["Cl", "4e", 0.4469, 0.5869, 0.625]], "relaxed_in": "r²SCAN+rVV10", "starting_structure": "a measured one from the Crystallography Open Database"}, "values": {"band_gap_eV": 6.65, "gap_type": "indirect", "valence_top_at": "near k = (0.47, 0, −0.33)", "conduction_bottom_at": "Γ", "least_direct_gap_eV": 6.79, "least_direct_gap_at": "Γ", "band_gap_with_spin_orbit_eV": 6.65}, "ground_state": {"method": "r²SCAN+rVV10", "program": "dft", "energy_above_hull_meV_per_atom": 61, "band_gap_eV": 5.37, "magnetic_order": "none"}, "notes_on_the_results": {"notes": ["Spin–orbit coupling doesn't change the gap in r²SCAN on this structure, and so is taken not to change HSE06's."], "on_the_method": {"known_error": "In our tests on 19 crystals other than halides to which it gave over 6 eV, HSE06 missed the measured gap, mostly an edge of absorption, by 0.65 eV on average, and was usually too narrow."}}, "run_times": {"this_property": ["HSE06 single point with band energies (52 atoms, 10 k-points, bands at 7 k-points): 43 s on 16 vCPUs (AMD EPYC).", "r²SCAN single point, 2 runs (52 atoms): 8 s (20 k-points) and 13 s (72 k-points) on 16 vCPUs (AMD EPYC).", "r²SCAN single point with band energies, 3 runs (52 atoms, 20 k-points): from 9 s (bands at 10 k-points) to 17 s (bands at 40 k-points) on 16 vCPUs (AMD EPYC), summing to 37 s.", "r²SCAN+SOC single point with band energies (52 atoms, 20 k-points, with a search for the band edges over many further k-points): 30 s on 16 vCPUs (AMD EPYC).", "Together these used 35 vCPU-minutes.", "Of these, the runs added for a study of the band edges with spin–orbit coupling (methods run: r²SCAN, r²SCAN+SOC) used 23 vCPU-minutes.", "A calculation may also rest on runs that weren't added for it."]}}